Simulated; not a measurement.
{"formula": "C16H6AuCuF10N2", "space_group": "P1", "property": "refractive index and optical absorption", "method": {"name": "r²SCAN+rVV10 by independent particles, moved to HSE06's gap, without excitons, local fields, phonons or spin–orbit coupling", "program": "dft", "known_error": "In our tests on three crystals of molecules or rare-gas atoms the refractive index was 6 to 9% too high, partly because their relaxed cells are denser than the measured ones."}, "notes": ["Local fields, which are strong in a molecule or a molecular ion, would lower the index most along its bonds, and can halve the birefringence. If p, d or f levels of Au form a band edge, spin–orbit coupling mixes them, which can shrink the spread between polarisations.", "The onsets rest on HSE06's gap, which is too narrow in such crystals, and leave out excitons, which lower a real edge and so take back much of that error, or reverse it. In our two tests, that gap lay 0.3 and 0.4 eV above the measured edge of absorption.", "Coordinates of k are in the reciprocal axes of the conventional cell.", "The remaining notes are on the crystal's structure and ground state.", "r²SCAN+rVV10 puts Cu's and Ag's filled d levels too high, so such a compound's gap is typically 0.6 to 1.1 eV too narrow, and can close."], "caution": "Some of these results are doubtful; see the notes after them.", "structure": {"cell": {"a": 6.357, "b": 7.461, "c": 8.744, "alpha": 83.52, "beta": 88.26, "gamma": 78.82}, "sites": [["Cu", "1a", 0.0013, -0.0016, 0.0004], ["Au", "1a", 0.4398, 0.9968, 0.9951], ["C", "1a", 0.0936, 0.6344, 0.8821], ["C", "1a", 0.1389, 0.4686, 0.8087], ["C", "1a", 0.1689, 0.1076, 0.5111], ["C", "1a", 0.2042, 0.9322, 0.4661], ["C", "1a", 0.2077, 0.2523, 0.4067], ["C", "1a", 0.2828, 0.2174, 0.2608], ["C", "1a", 0.2759, 0.9053, 0.3176], ["C", "1a", 0.32, 0.0444, 0.2096], ["C", "1a", 0.5655, 0.949, 0.7821], ["C", "1a", 0.6041, 0.7772, 0.729], ["C", "1a", 0.6134, 0.0891, 0.6769], ["C", "1a", 0.6871, 0.0646, 0.5283], ["C", "1a", 0.6817, 0.7445, 0.5829], ["C", "1a", 0.7397, 0.525, 0.1753], ["C", "1a", 0.7221, 0.8905, 0.4808], ["C", "1a", 0.8069, 0.3574, 0.1062], ["N", "1a", 0.0547, 0.7695, 0.9383], ["N", "1a", 0.8692, 0.2217, 0.0541], ["H", "1a", -0.0103, 0.4359, 0.7712], ["H", "1a", 0.2427, 0.4875, 0.7091], ["H", "1a", 0.2212, 0.3544, 0.8881], ["H", "1a", 0.6292, 0.5034, 0.2702], ["H", "1a", 0.6586, 0.6343, 0.0912], ["H", "1a", 0.88, 0.5666, 0.2192], ["F", "1a", 0.0958, 0.1386, 0.6524], ["F", "1a", 0.173, 0.4224, 0.4495], ["F", "1a", 0.17, 0.7905, 0.566], ["F", "1a", 0.303, 0.7315, 0.2808], ["F", "1a", 0.3157, 0.365, 0.1643], ["F", "1a", 0.5855, 0.2622, 0.7157], ["F", "1a", 0.5663, 0.6284, 0.822], ["F", "1a", 0.7153, 0.5755, 0.5376], ["F", "1a", 0.7219, 0.2078, 0.4302], ["F", "1a", 0.7954, 0.8621, 0.339]], "relaxed_in": "r²SCAN+rVV10", "starting_structure": "a measured one from the Crystallography Open Database"}, "values": {"refractive_index_at_long_wavelengths": 1.79, "electronic_permittivity": 3.21, "refractive_index_at_589_nm": 1.85, "refractive_index_at_589_nm_by_polarisation": {"at 24° from a": 1.64, "at 47° from b": 1.86, "at 44° from b": 2.02}, "birefringence_at_long_wavelengths": 0.358, "birefringence_at_589_nm": 0.377, "abbe_number": 19, "onset_of_direct_absorption_at_1_per_μm_eV": 3.73, "onset_above_band_gap_eV": 0.0, "onset_of_direct_absorption_at_10_per_μm_eV": 3.84, "direct_absorption_at_589_nm_per_μm": 0, "efficiency_of_an_ideal_solar_cell_0.5_μm_thick_by_direct_absorption_percent": 0.5}, "ground_state": {"method": "r²SCAN+rVV10", "program": "dft", "energy_above_hull_meV_per_atom": 397, "magnetic_order": "none"}, "notes_on_the_results": {"notes": ["Every transition is moved up by 1.00 eV, which makes the least direct gap 3.73 eV, as in HSE06. That is also its band gap.", "The transition across r²SCAN+rVV10's least direct gap, at the zone-boundary point k = (0, 0.5, 0), is allowed: its Kane energy 2|p|²/m is 1.12 eV, as a mean over polarisations.", "Some polarisation reaches 1 per μm at 3.73 eV, and at 4.50 eV all of them do, a spread of 0.78 eV. The first polarisation lies at 10° from a and the last perpendicular to the ac plane, 90° apart.", "Up to 11 eV, the mean ε₂, smoothed by 0.1 eV, has peaks of 1.1 at 3.9 eV, 4.7 at 6.1 eV and 2.2 at 9.8 eV.", "Spin–orbit coupling, which is left out, narrows the least direct gap by 0.11 eV, and may move the onsets by as much.", "The remaining notes are on the crystal's structure and ground state.", "Its volume ends 8% smaller than in the measured structure from which it began. The calculation leaves out thermal and zero-point expansion."]}, "run_times": {"this_property": ["HSE06 single point with band energies (36 atoms, 24 k-points, bands at 3 k-points): 70 s on 16 vCPUs (Intel Xeon).", "r²SCAN+rVV10 single point with independent-particle optics (36 atoms, 48 k-points, 12-point k-mesh for the optics, 188 bands, k·p interpolation between the k-points): 94 s on 16 vCPUs (Intel Xeon).", "r²SCAN+rVV10 single point with independent-particle optics (36 atoms, 48 k-points, 1 k-point for the optics, 53 empty bands): 46 s on 16 vCPUs (Intel Xeon).", "Together these used 56 vCPU-minutes."]}}